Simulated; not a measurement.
{"formula": "Rb3LuSi2O7", "space_group": "P6_3/mmc", "property": "refractive index and optical absorption", "method": {"name": "r²SCAN by independent particles, moved to HSE06's gap, without excitons, local fields, phonons or spin–orbit coupling", "program": "dft", "known_error": "In our tests on 54 crystals with direct gaps over 1.2 eV, it missed the refractive index measured below the gap by 3% on average, while Abbe numbers were about a quarter too high, and absorption near the edge was often only half the measured."}, "notes": ["r²SCAN puts lutetium's filled 4f level too high, so it may form the valence top here or mix into it, where a real crystal's doesn't.", "The remaining notes are on the crystal's structure and ground state.", "The gap in r²SCAN is typically 20 to 30% too narrow, by our tests."], "structure": {"cell": {"a": 5.817, "c": 13.964}, "sites": [["Rb", "2b", 0, 0, 0.25], ["Rb", "4f", "1/3", "2/3", 0.6001], ["Lu", "2a", 0, 0, 0], ["Si", "4f", "1/3", "2/3", 0.1302], ["O", "2c", "1/3", "2/3", 0.25], ["O", "12k", 0.1801, 0.3602, 0.0935]], "relaxed_in": "r²SCAN", "starting_structure": "a guess, made by putting other elements into another crystal's structure, and relaxing or resizing it with learned potentials"}, "values": {"refractive_index_at_long_wavelengths": 1.66, "electronic_permittivity": 2.76, "refractive_index_at_589_nm": 1.68, "birefringence_at_long_wavelengths": 0.001, "birefringence_at_589_nm": 0.002, "abbe_number": 64, "onset_of_direct_absorption_at_1_per_μm_eV": 6.26, "onset_above_band_gap_eV": 0.89, "onset_of_direct_absorption_at_10_per_μm_eV": 7.84, "direct_absorption_at_589_nm_per_μm": 0, "efficiency_of_an_ideal_solar_cell_0.5_μm_thick_by_direct_absorption_percent": 0.0}, "ground_state": {"method": "r²SCAN", "program": "dft", "energy_above_hull_meV_per_atom": 0, "magnetic_order": "none"}, "notes_on_the_results": {"notes": ["Every transition is moved up by 1.00 eV, which makes the least direct gap 5.38 eV, as in HSE06. That is also its band gap.", "The transition across r²SCAN's least direct gap, at Γ, is forbidden or nearly so: its Kane energy 2|p|²/m is under 0.01 eV. The first transition at that point whose mean Kane energy is 1 eV or more lies 0.89 eV higher.", "Direct absorption that is under 1 per μm, but can still matter in a thick piece, begins at the least direct gap of 5.38 eV.", "Up to 12 eV, the mean ε₂, smoothed by 0.1 eV, has peaks of 3.4 at 8.8 eV and 3.4 at 10.6 eV.", "The onsets share the error of HSE06's gap. In our tests on crystals other than halides to which it gave 4 to 6 eV, HSE06 missed 14 measured band gaps by 0.4 eV on average, nearly always too narrow, and 28 edges of absorption by as much, either way."]}, "run_times": {"this_property": ["HSE06 single point with band energies (26 atoms, 32 k-points, bands at 2 k-points): 23 s on 16 vCPUs (AMD EPYC).", "r²SCAN single point with independent-particle optics (26 atoms, 50 k-points, 197 bands, k·p interpolation between the k-points): 78 s on 4 vCPUs (Intel Xeon).", "r²SCAN single point with independent-particle optics (26 atoms, 50 k-points, 1 k-point for the optics, 58 empty bands): 29 s on 4 vCPUs (Intel Xeon).", "Together these used 13 vCPU-minutes."]}}